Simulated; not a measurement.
{"formula": "BiInS3", "space_group": "P2_1/m", "property": "point defect", "of": {"defect": "Mg on In's site"}, "method": {"name": "r²SCAN+rVV10 supercell at one k-point, searched from several starting structures in PBEsol, corrected for its size, and set against HSE06's band edges", "program": "VASP 6.6.1, with our DFT code for the band edges and the permittivity, and pydefect 0.10.1 for the correction", "known_error": "Twenty-four acceptors' levels were 0.26 eV from measured ones on average, and mostly too deep; formation energies were 0.5 eV off for Schottky and Frenkel pairs, nearly all in halides, and a like calculation of neutral oxygen vacancies was 0.8 eV off."}, "notes": ["Charges from +1 to −1 were calculated, in a supercell of 50 atoms whose images lie 10.2 Å apart. There, at one mean-value k-point, away from Γ, VASP relaxed ten defect structures with PBEsol, and then, with r²SCAN+rVV10, the best at each charge that the defect held. A relaxation stops, often at its first step in the second functional, once it is predicted to gain under 4 meV more in the first or 8 meV in the second, and that gain is counted. One that runs out of steps may have up to 50 meV left. The size correction (after Kumagai and Oba) uses a static permittivity of 14 to 48 by axis.", "This Mg has no valence electron left to give once the defect's charge is −1, so at +1 the further holes are on the host's atoms. Only the nearest neighbours are listed, so longer bonds may be left out.", "The remaining notes are on the crystal's structure and ground state.", "Without spin–orbit coupling, the gap in r²SCAN+rVV10 of a compound of Pb, Bi or Po can be far wider than the real one, as it is in PbTe and Bi₂Te₃.", "With spin–orbit coupling a gap in r²SCAN+rVV10 is usually too narrow, so it needn't be nearer the real one than the gap without."], "caution": "The crystal's structure or ground state is in some doubt; see the notes after the results.", "structure": {"cell": {"a": 6.535, "b": 3.887, "c": 9.791, "beta": 92.66}, "sites": [["Bi", "2e", 0.1092, 0.25, 0.3512], ["In", "2e", 0.7436, 0.25, 0.9946], ["S", "2e", 0.0713, 0.25, 0.851], ["S", "2e", 0.4269, 0.25, 0.1474], ["S", "2e", 0.748, 0.25, 0.4799]], "relaxed_in": "r²SCAN+rVV10", "starting_structure": "a calculated one from the Materials Project"}, "values": {"host_band_gap_eV": 1.97, "stable_charges": [1, -1], "transition_levels": [{"charges": "+1/-1", "above_valence_band_eV": 0.29, "below_conduction_band_eV": 1.68}], "formation_energy_with_fermi_level_at_valence_band_top_eV": {"+1": 0.78, "-1": 1.36}, "formation_energy_with_fermi_level_in_mid_gap_eV": 0.38, "growth_for_these_energies": {"favours_the_defect": "most", "chemical_potentials_from_elements_at_0_K_eV": {"Mg": -3.49, "In": -1.95}, "in_equilibrium_with": ["the phases into which the crystal would decompose, in its place", "elemental S", "solid Bi₂S₃ from the Materials Project", "solid Bi₃In₅S₁₂ from the Materials Project", "solid MgIn₂S₄ from the Materials Project"]}}, "ground_state": {"method": "r²SCAN+rVV10", "program": "our DFT code", "energy_above_hull_meV_per_atom": 29, "magnetic_order": "none"}, "notes_on_the_results": {"notes": ["Aligned by the mean electrostatic potential, HSE06's valence-band top lies 0.27 eV below r²SCAN+rVV10's, and its conduction-band bottom 0.12 eV above r²SCAN+rVV10's, whose gap is 1.58 eV with the supercell's settings. These values leave out spin–orbit coupling, which narrows the ground state's gap by 0.50 eV. Unless it is said below, a deep level stays put while those edges move, so its depth changes by that edge's shift.", "The level (+1/−1) takes more than one electron at once (negative U), and there the charge 0 lies 0.27 eV higher by a hydrogen-like estimate.", "At a charge of −1, it has 6 S at 2.57 to 2.70 Å, where In had 6 S at 2.61 to 2.71 Å. At a charge of +1, it has 6 S at 2.54 to 2.61 Å, where In had 6 S at 2.61 to 2.71 Å, and 2 S atoms have moved 0.9 to 1.0 Å off their sites, and two S have formed a bond of 2.10 Å.", "These energies put the crystal 23 meV per atom above its competing phases of other formulas, which is within the functional's error, so it is taken as level with them, which narrows the chemical potentials' range or fixes them.", "With the Fermi level less than 0.61 eV below the conduction-band bottom its energy is below zero, so it would form until it had pushed the Fermi level back.", "The remaining notes are on the crystal's structure and ground state.", "The crystal lies 29 meV per atom above another structure of this formula, one built by analogy with a form of InSbS₃, in space group Pnma."]}, "run_times": {"this_property": ["Our DFT code, r²SCAN single point, 2 runs (10 atoms): 7 s (36 k-points) and 39 s (150 k-points) on 4 vCPUs.", "Our DFT code, r²SCAN single point with band energies (10 atoms, 36 k-points, bands at 102 k-points): 7 s on 16 vCPUs (Intel Xeon).", "Our DFT code, r²SCAN single point with band energies, 4 runs (10 atoms): from 8 s (72 k-points, bands at 4 k-points) to 15 s (36 k-points, bands at 46 k-points) on 4 vCPUs (Intel Xeon), summing to 48 s.", "Our DFT code, HSE06 single point with band energies (10 atoms, 36 k-points, bands at 5 k-points): 73 s on 16 vCPUs (AMD EPYC).", "Our DFT code, r²SCAN DFPT Γ-point phonons, permittivity and Born charges with their ground state (10 atoms, 60 k-points, further k-points of its own for the field's response): 84 s on 4 vCPUs (AMD EPYC 9R45).", "pydefect, finite-size charge corrections, 10 runs: 2 to 3 s each on 4 vCPUs (AMD EPYC), summing to 21 s.", "Its runs, timed or not, include those on the perfect crystal, and any on an element, but not those behind its hull of competing phases."]}}